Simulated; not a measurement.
{"formula": "SrAl2Te4", "space_group": "I4/m", "property": "relaxed structure and formation energy", "method": {"name": "r²SCAN+rVV10", "program": "dft"}, "notes": ["A learned potential took the relaxation's first steps, and DFT finished it. No distortion of lower symmetry was looked for, except any that an order of spins or orbitals brings, so the crystal may be unstable against one.", "The values with spin–orbit coupling rest on a further run, with no atom moved. All the others leave it out.", "The hull is built from a list of measured and predicted phases of these elements, in the same method. Most of those were relaxed by a learned potential and then loosely by DFT, which in a few left the potential's cell as it was.", "The formation energy is relative to fcc Sr (ferromagnetic in r²SCAN+rVV10, unlike the real metal; the moments lower that metal by about 8 meV per Sr atom), fcc Al and trigonal Te.", "The gap in r²SCAN+rVV10 is typically 20 to 30% too narrow, by our tests.", "With spin–orbit coupling a gap in r²SCAN+rVV10 is usually too narrow, so it needn't be nearer the real one than the gap without."], "structure": {"cell": {"a": 8.485, "c": 6.62}, "sites": [["Sr", "2a", 0, 0, 0], ["Al", "4d", 0, 0.5, 0.25], ["Te", "8h", 0.1869, 0.3479, 0]], "relaxed_in": "r²SCAN+rVV10", "before_relaxation": {"source": "a calculated one from the Alexandria database", "space_group": "I4/m", "cell": {"a": 8.616, "c": 6.699}, "sites": [["Sr", "2a", 0, 0, 0], ["Al", "4d", 0, 0.5, 0.25], ["Te", "8h", 0.1825, 0.3452, 0]]}}, "values": {"formation_energy_eV_per_atom": -0.92, "energy_above_hull_meV_per_atom": 80, "cohesive_energy_eV_per_atom": 3.7, "band_gap_eV": 1.99, "gap_is_direct": false, "least_direct_gap_eV": 2.42, "density_g_per_cm3": 4.54, "volume_Å3_per_atom": 34.04, "magnetic_order": "none", "formation_energy_with_spin_orbit_eV_per_atom": -0.91, "band_gap_with_spin_orbit_eV": 1.79, "least_direct_gap_with_spin_orbit_eV": 2.4, "dimensions_of_bonding": 3, "is_polar": false, "nearest_neighbours_Å": {"Al–Te": 2.63, "Sr–Te": 3.35}, "neighbours": {"Sr": "4 Te at 3.35 Å [SrTe₄ square]", "Al": "4 Te at 2.63 Å [AlTe₄ tetrahedron, angles 102 to 113°]", "Te": "2 Al at 2.63 Å (78° apart) and 1 Sr at 3.35 Å"}, "shortest_distances_of_other_pairs_Å": {"Al–Al": 3.31}, "lowest_mixture_of_other_formulas": [{"formula": "Al2Te3", "space_group": "P2_1/c", "share_of_atoms": 0.714, "formation_energy_eV_per_atom": -0.526, "structure_is_from": "the Materials Project"}, {"formula": "SrTe", "space_group": "Fm-3m", "share_of_atoms": 0.286, "formation_energy_eV_per_atom": -2.04, "structure_is_from": "the Materials Project"}], "energy_above_that_mixture_meV_per_atom": 39}, "notes_on_the_results": {"notes": ["Through its 4 Te, Sr shares corners with 8 Al. Through its 4 Te, Al shares edges with 2 Al, and corners with 4 Sr.", "The crystal lies 80 meV per atom above another structure of this formula, one built by analogy with a form of BaAl₂Te₄, in space group P4/nbm. That structure has a formation energy of −1.000 eV per atom and 32.9 Å³ per atom, and is listed with 14 atoms in its primitive cell. On its own mesh of k-points, that structure's gap is 1.9 eV in r²SCAN+rVV10.", "No moments survive from a start with parallel spins.", "The band gap is indirect, from Γ to the zone-boundary point k = (1, 0, 0). The least direct gap lies at the zone-boundary point k = (1, 0, 0). Here k is in the reciprocal axes of the conventional cell."], "on_the_method": {"known_error": "On compounds with a large volume per atom in our tests, it missed measured formation enthalpies by 0.06 eV per atom and volumes by 1.7% on average. Its competing phases and elements may have used any of our builds. Put on one zero, their energies agreed within 0.13 meV per atom in nine of ten, but about one magnetic run in fifty ended in another state."}}, "run_times": {"relaxation_and_ground_state": ["The learned potential PET-MAD, first guess at the structure, which DFT may not use (7 atoms): 11 s on 4 vCPUs (AMD EPYC).", "r²SCAN+rVV10 single point, 3 runs (7 atoms): from 6 s (3×3×3 k-mesh) to 11 s (192 k-points) on 4 vCPUs (Intel Xeon), summing to 26 s.", "r²SCAN+rVV10 relaxation (7 atoms, 45 k-points, 5 steps): 11 s on 4 vCPUs (Intel Xeon).", "r²SCAN+rVV10 single point with band energies, 2 runs (7 atoms, 45 k-points): 4 s (bands at 6 k-points) and 11 s (bands at 42 k-points) on 4 vCPUs.", "r²SCAN+rVV10+SOC single point with band energies, 2 runs (7 atoms, 3×3×3 k-mesh): 4 s (with a search for the band edges over many further k-points) and 8 s (bands at 9 k-points) on 16 vCPUs.", "Together these used 7.4 vCPU-minutes."]}}